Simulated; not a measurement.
{"formula": "Zn3Fe2Al4O12", "space_group": "C2/m", "property": "electric field gradients and quadrupole couplings", "method": {"name": "r²SCAN+U (U = 2.5 eV on Fe)", "program": "dft", "known_error": "In our tests on 74 crystals, none a known magnet or with a U, 83 quadrupole couplings lay typically 10% from the measured ones, but small ones can be far off, and in four salts with nearly degenerate d orbitals Fe's Mössbauer splittings were mostly 1.6 to 3 times too large."}, "notes": ["The gradients are for atoms at rest. Vzz is the tensor's principal value of largest size. A coupling is the size of eQVzz/h, for the isotope's tabulated quadrupole moment Q (Stone, IAEA, INDC(NDS)-0833, 2021). A site's number counts its element's sites in the structure's order.", "The remaining notes are on the crystal's structure and ground state.", "In our tests on oxides, the gap in r²SCAN with a U missed measured ones by 0.5 eV on average, and was about as often too wide as too narrow.", "r²SCAN+U can choose the wrong magnetic order, or give one to a crystal that really has none."], "caution": "Some of these results are doubtful; see the notes after them.", "structure": {"cell": {"a": 19.255, "b": 5.76, "c": 8.216, "beta": 114.58}, "sites": [["Zn", "4i", 0.0836, 0, 0.7118], ["Zn", "4i", 0.2488, 0, 0.6243], ["Zn", "4i", 0.4162, 0, 0.0407], ["Fe", "2a", 0, 0, 0], ["Fe", "2d", 0, 0.5, 0.5], ["Fe", "4i", 0.332, 0, 0.3339], ["Al", "4e", 0.25, 0.25, 0], ["Al", "4i", 0.1668, 0, 0.1647], ["Al", "8j", 0.0849, 0.2492, 0.3316], ["O", "4i", 0.0119, 0, 0.2554], ["O", "4i", 0.1586, 0, 0.3911], ["O", "4i", 0.1761, 0, 0.9394], ["O", "4i", 0.3223, 0, 0.0795], ["O", "4i", 0.3436, 0, 0.5896], ["O", "4i", 0.4887, 0, 0.736], ["O", "8j", 0.0843, 0.2637, 0.5631], ["O", "8j", 0.0875, 0.2257, 0.1024], ["O", "8j", 0.2458, 0.2279, 0.2278]], "relaxed_in": "r²SCAN+U (U = 2.5 eV on Fe)", "starting_structure": "a guess, made by putting other elements into another crystal's structure, and relaxing or resizing it with learned potentials"}, "values": {"sites": {"Zn1": {"Vzz_1e21_V_per_m2": 1.37, "asymmetry": 0.23, "isotope": "67Zn", "quadrupole_coupling_size_MHz": 4.04, "highest_NQR_line_MHz": 1.2}, "Zn2": {"Vzz_1e21_V_per_m2": -0.99, "asymmetry": 0.09, "isotope": "67Zn", "quadrupole_coupling_size_MHz": 2.92, "highest_NQR_line_MHz": 0.874}, "Zn3": {"Vzz_1e21_V_per_m2": 0.57, "asymmetry": 0.45, "isotope": "67Zn", "quadrupole_coupling_size_MHz": 1.68, "highest_NQR_line_MHz": 0.485}, "Fe1": {"Vzz_1e21_V_per_m2": -4.22, "asymmetry": 0.13}, "Fe2": {"Vzz_1e21_V_per_m2": -3.21, "asymmetry": 0.87}, "Fe3": {"Vzz_1e21_V_per_m2": -3.86, "asymmetry": 0.43}, "Al1": {"Vzz_1e21_V_per_m2": 0.72, "asymmetry": 0.82, "Vzz_axis": "at 73° to its shortest bond (to O)", "isotope": "27Al", "quadrupole_coupling_size_MHz": 2.55, "highest_NQR_line_MHz": 0.694}, "Al2": {"Vzz_1e21_V_per_m2": 0.71, "asymmetry": 0.79, "Vzz_axis": "at 71° to its shortest bond (to O)", "isotope": "27Al", "quadrupole_coupling_size_MHz": 2.5, "highest_NQR_line_MHz": 0.685}, "Al3": {"Vzz_1e21_V_per_m2": 0.6, "asymmetry": 0.73, "isotope": "27Al", "quadrupole_coupling_size_MHz": 2.14, "highest_NQR_line_MHz": 0.591}, "O1": {"Vzz_1e21_V_per_m2": 2.31, "asymmetry": 0.13, "isotope": "17O", "quadrupole_coupling_size_MHz": 1.43, "highest_NQR_line_MHz": 0.427}, "O2": {"Vzz_1e21_V_per_m2": 2.5, "asymmetry": 0.1, "isotope": "17O", "quadrupole_coupling_size_MHz": 1.55, "highest_NQR_line_MHz": 0.464}, "O3": {"Vzz_1e21_V_per_m2": 2.31, "asymmetry": 0.01, "isotope": "17O", "quadrupole_coupling_size_MHz": 1.43, "highest_NQR_line_MHz": 0.43}, "O4": {"Vzz_1e21_V_per_m2": 2.01, "asymmetry": 0.02, "isotope": "17O", "quadrupole_coupling_size_MHz": 1.24, "highest_NQR_line_MHz": 0.373}, "O5": {"Vzz_1e21_V_per_m2": 1.79, "asymmetry": 0.08, "isotope": "17O", "quadrupole_coupling_size_MHz": 1.11, "highest_NQR_line_MHz": 0.332}, "O6": {"Vzz_1e21_V_per_m2": 2.33, "asymmetry": 0.02, "isotope": "17O", "quadrupole_coupling_size_MHz": 1.44, "highest_NQR_line_MHz": 0.433}, "O7": {"Vzz_1e21_V_per_m2": 1.96, "asymmetry": 0.19, "isotope": "17O", "quadrupole_coupling_size_MHz": 1.21, "highest_NQR_line_MHz": 0.361}, "O8": {"Vzz_1e21_V_per_m2": 1.86, "asymmetry": 0.08, "isotope": "17O", "quadrupole_coupling_size_MHz": 1.15, "highest_NQR_line_MHz": 0.346}, "O9": {"Vzz_1e21_V_per_m2": 1.93, "asymmetry": 0.22, "isotope": "17O", "quadrupole_coupling_size_MHz": 1.19, "highest_NQR_line_MHz": 0.355}}}, "ground_state": {"method": "r²SCAN+U", "program": "dft", "energy_above_hull_meV_per_atom": 11, "magnetic_order": "antiferromagnetic"}, "notes_on_the_results": {"notes": ["By Löwdin's projections, Al1's p orbital along the axis of Vzz holds 0.45 electrons, and the two across it 0.43 each on average; Al2's p orbital along the axis of Vzz holds 0.45 electrons, and the two across it 0.44 each on average; Al3's p orbital along the axis of Vzz holds 0.45 electrons, and the two across it 0.44 each on average. These counts move charge from anions to cations, so they compare only between sites with like neighbours, and to about 0.03 electron. In our tests an imbalance of under 0.2 electron followed the gradient poorly.", "The gradients are those of the magnetic state, whose order, uneven filling of the orbitals or slight distortion can give a site a gradient or an asymmetry that the structure's symmetry forbids. Where it makes a site's atoms differ, the largest is given. Vzz runs from +1.82 to +1.96 at O7. An NQR line leaves out the hyperfine field of that order, which would split it.", "Where the asymmetry is near 1, Vzz's sign and axis say little."]}, "run_times": {"this_property": ["r²SCAN+U single point with electric field gradients (84 atoms, 64 k-points, spin-polarised): 8.1 min on 16 vCPUs (AMD EPYC).", "r²SCAN+U single point (84 atoms, 64 k-points, spin-polarised): 8.7 min on 16 vCPUs (AMD EPYC).", "Together these used 4.5 vCPU-hours."]}}